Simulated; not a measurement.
{"formula": "MgMnVF6", "space_group": "P4_2nm", "property": "dielectric response", "method": {"name": "r²SCAN+U (U = 1.7 eV on Mn and 1 eV on V) finite displacements for the vibrations and the Born charges, by forces and Berry phases, and HSE06 perturbation theory for the electronic permittivity, at 0 K, in its magnetic order", "program": "dft", "known_error": "In our tests of this method on magnetic insulators in which HSE06 gave a value, most of them with a U, the electronic permittivity was typically 5% from the measured one (12 crystals, whose mean errors reached 10%), and the static one typically 7% (15, many measured at room temperature, whose mean errors reached 21%)."}, "notes": ["Perturbation theory here doesn't take r²SCAN with spin, so the electronic permittivity is HSE06's, on the same structure.", "The indices and the reflectance, at normal incidence, hold well below the gap and above the vibrations, and the polarisability is by Clausius and Mossotti's relation. A single permittivity is a mean over directions, and the single index and the reflectance follow from the mean electronic permittivity. The principal indices are listed lowest first, and the birefringence is their spread.", "Tensors have x along a and y in the plane of a and b, and a Born tensor is that of the atom at its site's listed position, with a row for each direction of the field. An element's sites are numbered in the structure's order.", "The listed frequencies are harmonic, at Γ and transverse, with each degenerate set given once. Stability away from Γ wasn't calculated.", "The static permittivity is for a cell that keeps its shape, so it leaves out any part from a piezoelectric strain.", "The remaining notes are on the crystal's structure and ground state.", "In our tests on five chlorides and bromides, the gap in r²SCAN with a U was up to 1.5 eV too narrow. We have tested no fluoride, whose gap may be several eV too narrow.", "r²SCAN+U can choose the wrong magnetic order, or give one to a crystal that really has none."], "values": {"static_permittivity": 5.44, "electronic_permittivity": 2.2, "ionic_permittivity": 3.24, "refractive_index": 1.48, "principal_refractive_indices": [1.476, 1.476, 1.503], "birefringence": 0.027, "reflectance_below_the_gap": 0.038, "electronic_polarisability_Å3_per_formula_unit": 7.48, "static_permittivity_tensor": [[5.58, 0, 0], [0, 5.58, 0], [0, 0, 5.16]], "electronic_permittivity_tensor": [[2.18, 0, 0], [0, 2.18, 0], [0, 0, 2.26]], "born_charges_e": [{"site": "Mg", "mean": 2.11, "tensor": [[2.06, -0.1, 0], [-0.1, 2.06, 0], [0, 0, 2.19]]}, {"site": "Mn", "mean": 2.35, "tensor": [[2.25, -0.14, 0], [-0.14, 2.25, 0], [0, 0, 2.53]]}, {"site": "V", "mean": 2.03, "tensor": [[1.97, -0.17, 0], [-0.17, 1.97, 0], [0, 0, 2.17]]}, {"site": "F1", "mean": -1.08, "tensor": [[-1.05, -0.38, -0.11], [-0.38, -1.05, -0.11], [-0.12, -0.12, -1.14]]}, {"site": "F2", "mean": -1.09, "tensor": [[-1.11, -0.42, 0.08], [-0.42, -1.11, 0.08], [0.06, 0.06, -1.05]]}, {"site": "F3", "mean": -1.07, "tensor": [[-0.98, -0.32, 0.05], [-0.32, -0.98, 0.05], [0.06, 0.06, -1.25]]}], "infrared_active_frequencies_cm-1": [102, 116, 153, 188, 191, 229, 240, 275, 296, 318, 322, 340, 347, 354, 370, 396, 399, 409, 422, 435, 471, 491], "permittivity_that_each_adds": [0.03, 0.01, 0.24, 0.69, 0.18, 0.05, 0.14, 0.07, 0.02, 0.0, 0.09, 0.09, 0.24, 0.02, 0.11, 0.19, 0.0, 0.18, 0.25, 0.62, 0.0, 0.01], "other_optical_frequencies_cm-1": [61, 124, 150, 152, 195, 206, 235, 244, 256, 360, 382, 423, 484, 500, 535], "highest_polar_longitudinal_frequency_cm-1": 565}, "structure": {"cell": {"a": 4.783, "c": 9.566}, "sites": [["Mg", "2a", 0, 0, 0], ["Mn", "2a", 0, 0, 0.3334], ["V", "2a", 0, 0, 0.6658], ["F", "4c", 0.1897, 0.1897, 0.8395], ["F", "4c", 0.1932, 0.1932, 0.1576], ["F", "4c", 0.2057, 0.2057, 0.5018]], "relaxed_in": "r²SCAN+U (U = 1.7 eV on Mn and 1 eV on V)", "starting_structure": "a calculated one from the Alexandria database"}, "ground_state": {"method": "r²SCAN+U", "program": "dft", "energy_above_hull_meV_per_atom": 5, "magnetic_order": "ferrimagnetic"}, "notes_on_the_results": {"notes": ["Of the 3.24 that the ions add to the mean permittivity, 0.69 comes from the vibration at 188 cm⁻¹ (kinetic energy 66% F and 28% Mn) and 0.62 from that at 435 cm⁻¹ (68% F and 23% Mg). The lowest vibration that adds 0.1 or more is at 153 cm⁻¹ (80% F and 15% Mn), and adds 0.24. The polar vibrations' mean frequency, weighted by what each adds and taken over inverse squares, is 250 cm⁻¹. That leaves out those under 153 cm⁻¹, which together add only 0.04.", "The lowest optical vibration's kinetic energy is 100% F, and the highest one's 46% F and 46% Mg.", "For comparison, the crystal was relaxed again and calculated wholly in PBEsol, with a U of 3.9 eV on Mn and 2.4 eV on V. Its volume there is 0.5% larger. Its gap on the k-mesh is then 2.00 eV. That gives a mean electronic permittivity of 2.39 and a static one of 5.83, with the lowest vibration at 64 cm⁻¹. That relaxation, and any run in PBEsol with phonons or Berry phases, count in this record's times, but not in its values."]}, "run_times": {"this_property": ["r²SCAN+U finite-difference Γ-point phonons with their ground state (18 atoms, 64 k-points, spin-polarised): 2.4 min on 16 vCPUs (AMD EPYC).", "r²SCAN+U single point with Berry-phase polarisation, 7 runs (18 atoms, 108 k-points, spin-polarised): 32 to 82 s each on 4 vCPUs (Intel Xeon), summing to 6.1 min.", "r²SCAN+U single point with Berry-phase polarisation, 15 runs (18 atoms, 108 k-points, spin-polarised): 10 to 78 s each on 16 vCPUs, summing to 8.2 min.", "HSE06 single point (18 atoms, 18 k-points, spin-polarised): 28 s on 16 vCPUs (Intel Xeon).", "HSE06 DFPT permittivity and Born charges with their ground state (18 atoms, 18 k-points, further k-points of its own for the field's response, spin-polarised): 9.2 min on 16 vCPUs (Intel Xeon).", "PBEsol+U single point, 2 runs (18 atoms, spin-polarised): 15 s (75 k-points) and 26 s (192 k-points) on 4 vCPUs (AMD EPYC).", "PBEsol+U relaxation (18 atoms, 75 k-points, spin-polarised, 5 steps): 12 s on 16 vCPUs (AMD EPYC).", "PBEsol+U single point with band energies (18 atoms, 192 k-points, bands at 46 k-points, spin-polarised): 18 s on 16 vCPUs (AMD EPYC).", "PBEsol+U single point with band energies (18 atoms, 192 k-points, bands at 3 k-points, spin-polarised): 25 s on 4 vCPUs (AMD EPYC).", "PBEsol+U DFPT Γ-point phonons, permittivity and Born charges with their ground state (18 atoms, 64 k-points, further k-points of its own for the field's response, spin-polarised): 1.7 min on 16 vCPUs (Intel Xeon).", "Together these used 6.5 vCPU-hours."]}}